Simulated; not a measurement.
{"formula": "Rb3Sr2RhO6", "space_group": "C2/m", "property": "magnetic ground state among collinear orders", "method": {"name": "r²SCAN", "program": "dft", "known_error": "On insulators without a U in our tests, it told rightly whether a magnet has a net moment or is an antiferromagnet in 124 of 135, missed measured ordered moments by 0.4 μB on average, and gave an order to 9 of 22 that really have none. Its competing phases and elements may have used any of our builds. Put on one zero, their energies agreed within 0.13 meV per atom in nine of ten, but about one magnetic run in fifty ended in another state."}, "notes": ["The moments are spins alone, and a site's is that within a sphere whose radius is about 0.4 of its atom's shortest bond. That holds only a third to three quarters of a 4d or 5d ion's spin.", "A label such as O1 counts that element's sites, in the structure's order."], "caution": "Some of these results are doubtful; see the notes after them.", "values": {"magnetic_order": "ferromagnetic", "kind_of_order_is_decided_in_this_method": false, "net_moment_μB_per_formula_unit": 2.0, "magnetisation_T": 0.11, "site_moments_μB": {"Rh": 0.97, "O1": 0.07, "O2": [0.22, 0.07]}, "list_of_orders_from_another_structure_or_filling": [{"order": "spins opposed in half of the Rh–Rh pairs at 6.08 Å and none at 6.69 Å", "energy_meV_per_magnetic_atom": -0.8}, {"order": "parallel spins", "energy_meV_per_magnetic_atom": 0}, {"order": "spins opposed in half of the Rh–Rh pairs at 6.08 Å and all at 6.69 Å", "energy_meV_per_magnetic_atom": 1.7}, {"order": "spins opposed in all of the Rh–Rh pairs at 6.08 Å and all at 6.69 Å", "energy_meV_per_magnetic_atom": 2.5}]}, "structure": {"cell": {"a": 6.105, "b": 10.538, "c": 6.687, "beta": 107.71}, "sites": [["Rb", "2a", 0, 0, 0], ["Rb", "4g", 0, 0.3343, 0], ["Sr", "4h", 0, 0.1659, 0.5], ["Rh", "2d", 0, 0.5, 0.5], ["O", "4i", 0.2808, 0, 0.6832], ["O", "8j", 0.1957, 0.3636, 0.6778]], "relaxed_in": "r²SCAN", "starting_structure": "a calculated one from the Alexandria database"}, "ground_state": {"method": "r²SCAN", "program": "dft", "energy_above_hull_meV_per_atom": 31}, "notes_on_the_results": {"notes": ["By their coarse meshes of k-points, the list's energies can be several meV off.", "The runs in the list of orders had another structure, spin state or filling of the orbitals than the ground state, so their energies don't measure the coupling of its spins.", "The magnetic order is undecided, since the lowest states are too close to rank with confidence. One of them has opposed spins and no net moment, and the values are for another.", "This is the lowest state found from seven collinear starts. The list's distances and energies, per Rh, are from rougher runs with fewer k-points, on the structure to which parallel spins first relaxed. With the two compared states relaxed and with the full k-points, the best other state lies 0.9 meV per Rh higher. The gap depends on the order: in r²SCAN and on the same k-points, another state, with opposed spins and no net moment, has a gap that is 0.15 eV wider. The list leaves out further states, from +2.8 up.", "Parallel spins gain 46 meV per Rh by a distortion that changes the crystal's symmetry, to which an opposed order led, and the comparison allows for that.", "A distortion to a lower symmetry strains the crystal by up to 0.3% and shifts atoms by up to 0.05 Å, which is averaged out in the structure that is given. Before that averaging, Rh has 6 O (2 at 1.96 and 4 at 2.07 Å).", "Without a U, the gap in r²SCAN of a compound with moments on an open d shell can be several times too narrow.", "The ground state leaves out spin–orbit coupling, which is strong on Rh, and can change or remove the moments, and with them the order and any gap."]}}